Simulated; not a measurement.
{"formula": "Y2Cu3Sn6", "space_group": "I4mm", "property": "relaxed structure and formation energy", "method": {"name": "r²SCAN", "program": "dft", "known_error": "On alloys and other crystals with few anions or none in our tests, it missed measured formation enthalpies by 0.05 eV per atom and volumes by 1.5% on average. Its competing phases and elements may have used any of our builds. Put on one zero, their energies agreed within 0.13 meV per atom in nine of ten, but about one magnetic run in fifty ended in another state."}, "notes": ["A learned potential took the relaxation's first steps, and DFT finished it. No distortion of lower symmetry was looked for, except any that an order of spins or orbitals brings, so the crystal may be unstable against one.", "The values with spin–orbit coupling rest on a further run, with no atom moved. All the others leave it out.", "The hull is built from a list of measured and predicted phases of these elements, in the same method. Most of those were relaxed by a learned potential and then loosely by DFT, which in a few left the potential's cell as it was.", "In our tests the cohesive energies of 22 transition metals missed by 0.4 eV per atom on average, and a compound carries its elements' errors in proportion.", "The states at the Fermi level are averaged over about 0.1 eV.", "A label such as Y1 counts that element's sites, in the structure's order.", "The formation energy is relative to hcp Y (ferromagnetic in r²SCAN, unlike the real metal; the moments lower that metal by about 40 meV per Y atom), fcc Cu and grey Sn.", "Our list of phases has no other structure of this formula, so none was compared.", "r²SCAN puts grey tin, the reference for Sn, about 0.1 eV per atom too far below white tin, the metal (against the real difference in Mehl et al., arXiv:2010.07168). So a metal's formation energy can be about 0.1 eV too high for each Sn atom, as our fit to measured intermetallics also finds, with a wide scatter. That changes its energy above the hull only where elemental Sn is a competing phase."], "structure": {"cell": {"a": 4.401, "c": 25.454}, "sites": [["Y", "2a", 0, 0, 0], ["Y", "2a", 0, 0, 0.3153], ["Cu", "2a", 0, 0, 0.5535], ["Cu", "4b", 0, 0.5, 0.4037], ["Sn", "2a", 0, 0, 0.4565], ["Sn", "2a", 0, 0, 0.8461], ["Sn", "4b", 0, 0.5, 0.1071], ["Sn", "4b", 0, 0.5, 0.2209]], "relaxed_in": "r²SCAN", "before_relaxation": {"source": "a guess, made by putting other elements into another crystal's structure, and relaxing or resizing it with learned potentials", "space_group": "I4mm", "cell": {"a": 4.397, "c": 25.276}, "sites": [["Y", "2a", 0, 0, 0], ["Y", "2a", 0, 0, 0.3139], ["Cu", "2a", 0, 0, 0.5541], ["Cu", "4b", 0, 0.5, 0.4037], ["Sn", "2a", 0, 0, 0.4566], ["Sn", "2a", 0, 0, 0.8451], ["Sn", "4b", 0, 0.5, 0.1073], ["Sn", "4b", 0, 0.5, 0.2211]]}}, "values": {"formation_energy_eV_per_atom": -0.342, "energy_above_hull_meV_per_atom": 36, "cohesive_energy_eV_per_atom": 3.93, "band_gap_eV": 0.0, "states_at_fermi_level_per_eV_per_atom": 0.28, "unenhanced_sommerfeld_coefficient_mJ_per_K2_per_mol_of_atoms": 0.66, "density_g_per_cm3": 7.28, "volume_Å3_per_atom": 22.41, "magnetic_order": "none", "formation_energy_with_spin_orbit_eV_per_atom": -0.341, "band_gap_with_spin_orbit_eV": 0.0, "states_at_fermi_level_with_spin_orbit_per_eV_per_atom": 0.29, "dimensions_of_bonding": 3, "is_polar": true, "nearest_neighbours_Å": {"Cu–Sn": 2.47, "Sn–Sn": 2.9, "Y–Cu": 3.15}, "neighbours": {"Y1": "8 Cu (4 at 3.29 and 4 at 3.40 Å) and 8 Sn (4 at 3.30 and 4 at 3.50 Å) [1 more Sn at 3.92 Å]", "Y2": "4 Cu at 3.15 Å and 8 Sn (4 at 3.21 and 4 at 3.26 Å) [1 more Sn at 3.59 Å]", "Cu1": "5 Sn (1 at 2.47 and 4 at 2.59 Å) and 4 Y at 3.40 Å", "Cu2": "4 Sn (2 at 2.58 and 2 at 2.64 Å), 4 Cu at 3.11 Å and 4 Y (2 at 3.15 and 2 at 3.29 Å)", "Sn1": "5 Cu (1 at 2.47 and 4 at 2.58 Å) and 4 Y at 3.30 Å [1 more Y at 3.59 Å]", "Sn2": "4 Cu at 2.64 Å and 4 Y at 3.21 Å", "Sn3": "2 Cu at 2.59 Å (116° apart), 5 Sn (1 at 2.90 and 4 at 3.11 Å) and 2 Y at 3.50 Å", "Sn4": "5 Sn (1 at 2.90 and 4 at 3.11 Å) and 2 Y at 3.26 Å"}, "lowest_mixture_of_other_formulas": [{"formula": "Y3Cu4Sn4", "space_group": "Immm", "share_of_atoms": 0.667, "formation_energy_eV_per_atom": -0.567, "structure_is_from": "the Materials Project"}, {"formula": "Sn", "share_of_atoms": 0.303}, {"formula": "Cu", "share_of_atoms": 0.03}], "energy_above_that_mixture_meV_per_atom": 36}, "notes_on_the_results": {"notes": ["The relaxed crystal is itself among the listed phases, one built by analogy with a form of Pr₂Cu₃Sn₆.", "No lower state came from starting with parallel spins."]}, "run_times": {"relaxation_and_ground_state": ["The learned potential PET-MAD, first guess at the structure, which DFT may not use (11 atoms): 16 s on 4 vCPUs (AMD EPYC).", "r²SCAN single point, 5 runs (11 atoms): from 12 s (128 k-points, light settings) to 28 s (400 k-points) on 4 vCPUs (AMD EPYC), summing to 99 s.", "r²SCAN relaxation, 2 runs (11 atoms): 14 s (144 k-points, 6 steps) and 20 s (400 k-points, 5 steps) on 16 vCPUs (AMD EPYC).", "r²SCAN single point with band energies (11 atoms, 243 k-points, bands at 127 k-points): 16 s on 16 vCPUs (AMD EPYC).", "r²SCAN single point with density of states (11 atoms, 147 k-points, 1,176-point k-mesh for the density of states): 12 s on 16 vCPUs (AMD EPYC).", "r²SCAN+SOC single point with density of states (11 atoms, 147 k-points, 1,176-point k-mesh for the density of states): 62 s on 16 vCPUs (Intel Xeon).", "Together these used 41 vCPU-minutes."]}}